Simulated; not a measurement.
{"formula": "Rb2PdF6", "space_group": "Fm-3m", "property": "dielectric response", "method": {"name": "r²SCAN perturbation theory, at 0 K", "program": "dft", "known_error": "In our tests against measurements, in r²SCAN, electronic permittivities under 5, in transition metals' compounds, were typically 10% off (4 crystals), and static ones under 20 were 4% off (85, mostly measured at room temperature)."}, "notes": ["The indices and the reflectance, at normal incidence, hold well below the gap and above the vibrations, and the polarisability is by Clausius and Mossotti's relation.", "Tensors have x along a and y in the plane of a and b, and a Born tensor is that of the atom at its site's listed position, with a row for each direction of the field.", "The listed frequencies are harmonic, at Γ and transverse, with each degenerate set given once. Stability away from Γ wasn't calculated.", "The remaining notes are on the crystal's structure and ground state.", "In our tests on compounds of Rh, Ir, Pd, Pt or Au with oxygen or a halogen, the gap in r²SCAN was typically 30 to 50% narrower than HSE06's, which may itself be too wide."], "structure": {"cell": {"a": 8.538}, "sites": [["Rb", "8c", 0.25, 0.25, 0.25], ["Pd", "4a", 0, 0, 0], ["F", "24e", 0.2246, 0, 0]], "relaxed_in": "r²SCAN", "starting_structure": "a calculated one from the Materials Project"}, "values": {"static_permittivity": 4.88, "electronic_permittivity": 2.27, "ionic_permittivity": 2.62, "refractive_index": 1.51, "principal_refractive_indices": [1.505, 1.505, 1.505], "birefringence": 0.0, "reflectance_below_the_gap": 0.041, "electronic_polarisability_Å3_per_formula_unit": 11.0, "static_permittivity_tensor": [[4.88, 0, 0], [0, 4.88, 0], [0, 0, 4.88]], "electronic_permittivity_tensor": [[2.27, 0, 0], [0, 2.27, 0], [0, 0, 2.27]], "born_charges_e": [{"site": "Rb", "mean": 1.22}, {"site": "Pd", "mean": 2.49}, {"site": "F", "mean": -0.82, "tensor": [[-1.36, 0, 0], [0, -0.55, 0], [0, 0, -0.55]]}], "infrared_active_frequencies_cm-1": [90, 284, 596], "permittivity_that_each_adds": [2.29, 0.09, 0.24], "other_optical_frequencies_cm-1": [77, 81, 225, 235, 540, 559], "highest_polar_longitudinal_frequency_cm-1": 628}, "ground_state": {"method": "r²SCAN", "program": "dft", "energy_above_hull_meV_per_atom": 0, "magnetic_order": "none"}, "notes_on_the_results": {"notes": ["Of the 2.62 that the ions add to the mean permittivity, 2.29 comes from the vibration at 90 cm⁻¹ (kinetic energy 56% Rb, 23% Pd and 21% F) and 0.24 from that at 596 cm⁻¹ (68% F and 32% Pd). The polar vibrations' mean frequency, weighted by what each adds and taken over inverse squares, is 96 cm⁻¹.", "The lowest optical vibration's kinetic energy is 100% F, and the highest one's 68% F and 32% Pd.", "The structure's symmetry forbids piezoelectricity."]}, "run_times": {"this_property": ["r²SCAN DFPT Γ-point phonons, permittivity and Born charges with their ground state (9 atoms, 5×5×5 k-mesh, further k-points of its own for the field's response): 17 s on 16 vCPUs (AMD EPYC)."]}}